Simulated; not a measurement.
{"formula": "Na2Cu4S3", "space_group": "C2/m", "property": "point defect", "of": {"defect": "F on S's site", "site": ["S", "4i", 0.3355, 0, 0.8859]}, "method": {"name": "r²SCAN supercell at one k-point, searched from several starting structures in PBEsol, corrected for its size, and set against HSE06's band edges", "program": "VASP 6.6.1, with our DFT code for the band edges and the permittivity, and pydefect 0.10.1 for the correction"}, "notes": ["Charges from +1 to −1 were calculated, in a supercell of 54 atoms whose images lie 9.8 Å apart. There, at one mean-value k-point, away from Γ, VASP relaxed twelve defect structures with PBEsol, and then, with r²SCAN, the best at each charge that the defect held. A relaxation stops, often at its first step in the second functional, once it is predicted to gain under 4 meV more in the first or 8 meV in the second, and that gain is counted. One that runs out of steps may have up to 50 meV left. The size correction (after Kumagai and Oba) uses a static permittivity of 10.3 to 16.0 by axis, from our DFT code's perturbation theory with r²SCAN. That functional gives this crystal a direct gap of only 0.13 eV, so the permittivity is a rough one, from a coarse k-mesh that avoids the points of high symmetry. Of three sites it is on the one that is lowest at a charge of +1, by 0.10 and 0.81 eV in PBEsol. Its other charges were started only there, and on another site its levels may differ.", "F₂ is taken as no richer than at 1000 K and 1 bar, and all else is at 0 K.", "Only the nearest neighbours are listed, so longer bonds may be left out.", "The remaining notes are on the crystal's structure and ground state.", "r²SCAN puts Cu's and Ag's filled d levels too high, so such a compound's gap is typically 0.6 to 1.1 eV too narrow, and can close."], "caution": "Some of these results are doubtful; see the notes after them.", "structure": {"cell": {"a": 15.959, "b": 3.798, "c": 10.198, "beta": 107.92}, "sites": [["Na", "4i", 0.1688, 0, 0.3423], ["Na", "4i", 0.3122, 0, 0.1573], ["Cu", "4i", 0.0896, 0, 0.0079], ["Cu", "4i", 0.0863, 0, 0.5869], ["Cu", "4i", 0.475, 0, 0.8676], ["Cu", "4i", 0.4843, 0, 0.6178], ["S", "4i", 0.0282, 0, 0.7722], ["S", "4i", 0.3355, 0, 0.8859], ["S", "4i", 0.3509, 0, 0.4554]], "relaxed_in": "r²SCAN", "starting_structure": "a measured one from the Crystallography Open Database"}, "values": {"host_band_gap_eV": 0.78, "stable_charges": null, "transition_levels": [{"charges": "0/-1", "above_valence_band_eV": null, "below_conduction_band_eV": null}], "formation_energy_with_fermi_level_at_valence_band_top_eV": {"0": null, "-1": 2.25}, "formation_energy_with_fermi_level_in_mid_gap_eV": null, "growth_for_these_energies": {"favours_the_defect": "most", "chemical_potentials_from_elements_at_0_K_eV": {"F": -4.13, "S": -0.75}, "in_equilibrium_with": ["the phases into which the crystal would decompose, in its place", "elemental Cu", "solid NaCu₅S₃ from our own calculations", "solid Na₃Cu₄S₄ from the Materials Project", "solid NaF from the Materials Project"]}}, "ground_state": {"method": "r²SCAN", "program": "our DFT code", "energy_above_hull_meV_per_atom": 19, "magnetic_order": "none"}, "notes_on_the_results": {"notes": ["Aligned by the mean electrostatic potential, HSE06's valence-band top lies 0.61 eV below r²SCAN's, and its conduction-band bottom 0.02 eV above r²SCAN's, whose gap is 0.14 eV with the supercell's settings. Unless it is said below, a deep level stays put while those edges move, so its depth changes by that edge's shift.", "At a charge of −1, it has 3 Na at 2.14 to 2.19 Å, where S had 3 Cu at 2.29 to 2.33 Å and 5 Na at 2.90 to 2.99 Å (of which 2 Na are now 3.68 Å away and 3 Cu are now 3.04 to 3.61 Å away), and lies 1.3 Å off the site.", "These energies put the crystal 19 meV per atom above its competing phases of other formulas, which is within the functional's error, so it is taken as level with them, which narrows the chemical potentials' range or fixes them.", "By a count of its electrons it could be a donor, but no run at a positive charge gave a state that is counted. r²SCAN's valence band lies above HSE06's, and may cover a donor level. So any level near that band may be wrong, and a positive charge may be stable. The hole at a charge of 0 may then be deep, so that charge's energy and levels aren't settled. That charge may be the lowest in mid-gap, so the energy there isn't settled.", "These numbers aren't settled, and are only for information. The charges that came out stable are 0 and −1. With the Fermi level at the valence-band top, the formation energy came out at 2.22 eV at a charge of 0. Counted from the valence-band top, the runs put the level (0/−1) at 0.03 eV. In mid-gap the formation energy came out at 1.87 eV."], "on_the_method": {"known_error": "Twenty donors' levels were 0.15 eV from measured ones on average, but the seven deeper than 0.1 eV were 0.4 off and the worst 1.4; formation energies were 0.5 eV off for Schottky and Frenkel pairs, nearly all in halides, and a like calculation of neutral oxygen vacancies was 0.8 eV off."}}, "run_times": {"this_property": ["Our DFT code, r²SCAN single point (18 atoms, 36 k-points): 15 s on 4 vCPUs (AMD EPYC).", "Our DFT code, HSE06 single point, 2 runs (18 atoms, 60 k-points): 3.0 to 3.8 min each on 16 vCPUs (AMD EPYC).", "Our DFT code, HSE06 single point with band energies (18 atoms, 60 k-points, bands at 5 k-points): 6.9 min on 16 vCPUs (AMD EPYC).", "Our DFT code, r²SCAN single point with band energies (18 atoms, 60 k-points, bands at 4 k-points): 18 s on 4 vCPUs (AMD EPYC).", "Our DFT code, r²SCAN DFPT permittivity and Born charges with their ground state (18 atoms, 36 k-points): 5.8 min on 16 vCPUs (AMD EPYC).", "Our DFT code, r²SCAN DFPT Γ-point phonons with their ground state (18 atoms, 36 k-points): 30 min on 16 vCPUs (AMD EPYC).", "pydefect, finite-size charge corrections, 11 runs: 2 to 3 s each on 4 vCPUs (AMD EPYC), summing to 28 s.", "Its runs, timed or not, include those on the perfect crystal, and any on an element, but not those behind its hull of competing phases."]}}